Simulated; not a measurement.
{"formula": "AuZrF6", "space_group": "P-1", "property": "one free layer's structure and bands, and the energy to peel it off the crystal", "method": {"name": "r²SCAN+rVV10, with HSE06 for the gap that is marked so", "program": "dft", "known_error": "Layers with moments or a Hubbard U are all but untested against measurement, and in our tests of r²SCAN+rVV10 on others its exfoliation energies lay within the wide scatter of measurements for three crystals and 35% under the one measurement for a fourth, the gaps of 11 monolayers were on average a fifth narrower than tunnelling spectra give on a substrate (which itself narrows them), and the ionisation energies of three dichalcogenides were within 0.15 eV of the usual values on a substrate, so that with the narrow gaps their affinities came out 0.4 to 0.6 eV too large, while wide-gap BN's ionisation energy was 1.5 eV too small. Those tests were all without HSE06."}, "notes": ["Energies are for each Å² that the layer has in the crystal.", "The gap is called direct or indirect in the zone of the layer's magnetic cell.", "Here k is in the reciprocal vectors of the layer's cell.", "The layer's other figures leave out spin–orbit coupling.", "The free layer keeps the order of spins that it has within the crystal, and no other was tried.", "The layer was relaxed with about 14 Å of vacuum between its images, keeping its symmetry, and wasn't tested for distortions or unstable vibrations.", "The space group and the ground state are the bulk crystal's, as are the sizes of the errors in the later notes, though their warnings about the method hold for the layer too.", "The remaining notes are on the crystal's structure and ground state.", "Without a U, the gap in r²SCAN+rVV10 of a compound with moments on an open d shell can be several times too narrow.", "With spin–orbit coupling a gap in r²SCAN+rVV10 is usually too narrow, so it needn't be nearer the real one than the gap without.", "r²SCAN+rVV10 can choose the wrong magnetic order, or give one to a crystal that really has none."], "caution": "Some of these results are doubtful; see the notes after them.", "values": {"exfoliation_energy_meV_per_Å2": null, "layer_band_gap_eV": null, "layer_spacing_in_the_crystal_Å": 3.96, "shortest_contact_between_layers_Å": 2.66}, "structure": {"free_layer": {"layer_group_in_its_standard_setting": "p-1", "cell": {"a": 5.695, "b": 9.898, "gamma": 96.54}, "columns": ["element", "x", "y", "height_Å", "moment_within_its_sphere_μB"], "atoms": [["Au", 0.0, 0.0, 0.0, 0.6], ["Au", 0.0, 0.5, 0.0, -0.6], ["Zr", 0.5, 0.25, 0.0, 0.0], ["Zr", 0.5, 0.75, 0.0, 0.0], ["F", 0.5716, 0.376, -1.478, 0.0], ["F", 0.5716, 0.876, -1.478, 0.0], ["F", 0.267, 0.1175, -1.087, 0.08], ["F", 0.267, 0.6175, -1.087, -0.08], ["F", 0.7864, 0.1522, -0.509, 0.07], ["F", 0.7864, 0.6522, -0.509, -0.07], ["F", 0.2136, 0.3478, 0.509, -0.07], ["F", 0.2136, 0.8478, 0.509, 0.07], ["F", 0.733, 0.3825, 1.087, -0.08], ["F", 0.733, 0.8825, 1.087, 0.08], ["F", 0.4284, 0.124, 1.478, 0.0], ["F", 0.4284, 0.624, 1.478, 0.0]], "relaxed_in": "r²SCAN+rVV10"}, "bulk_crystal": {"cell": {"a": 4.904, "b": 5.193, "c": 5.762, "alpha": 86.44, "beta": 69.09, "gamma": 60.68}, "sites": [["Au", "1a", 0, 0, 0], ["Zr", "1g", 0, 0.5, 0.5], ["F", "2i", 0.1185, 0.1524, 0.2634], ["F", "2i", 0.2139, 0.2046, 0.7209], ["F", "2i", 0.4286, 0.4757, 0.2849]], "relaxed_in": "r²SCAN+rVV10", "starting_structure": "a calculated one from the Alexandria database"}}, "ground_state": {"method": "r²SCAN+rVV10", "program": "dft", "energy_above_hull_meV_per_atom": 143, "magnetic_order": "antiferromagnetic"}, "notes_on_the_results": {"notes": ["The state of the free layer is in doubt, since its cell was still changing at our limit on its steps. So the relaxed layer's figures are unreliable, and none is given as a value. Its structure is given as its runs left it.", "The layer changes its shape when it's freed, with atoms moving by up to 0.6 Å.", "The layer's gap comes out indirect, with its valence top at k = (0, 0.5) and its conduction bottom at a point near k = (0.25, −0.53), but by under 0.1 eV, too little for the method to settle.", "In HSE06, by the DFT code, at the same positions and without spin–orbit coupling, the layer's gap is 3.18 eV. The crystal's gap in HSE06 is 3.20 eV.", "In the DFT code's r²SCAN+rVV10, the layer's gap is 1.47 eV with spin–orbit coupling and 1.59 eV without. The run with the coupling was started with the spins along the layer's normal.", "The cell given is the layer's magnetic one, with 2 times the area of its chemical cell.", "The shortest contact between the crystal's layers is Au–F, which may be partly a chemical bond, unlike those in the van der Waals crystals of our tests.", "The remaining notes are on the crystal's structure and ground state.", "Learned potentials relaxed some other structures of this formula and put them higher, and DFT didn't calculate them, so one may still be lower."]}, "run_times": {"this_property": ["r²SCAN+rVV10 single point, 9 runs (16 atoms, spin-polarised): from 12 s (12 k-points, cell with vacuum) to 16 s (84 k-points) on 16 vCPUs (AMD EPYC), summing to 2.1 min.", "r²SCAN+rVV10 relaxation in a fixed cell, 12 runs (16 atoms, 12 k-points, spin-polarised, cell with vacuum): from 17 s (4 steps) to 35 s (10 steps) on 16 vCPUs (AMD EPYC), summing to 4.5 min.", "r²SCAN+rVV10 single point with band energies, 5 runs (16 atoms, spin-polarised, cell with vacuum): from 14 s (8 k-points, bands at 17 k-points) to 42 s (12 k-points, bands at 135 k-points) on 16 vCPUs (AMD EPYC), summing to 2.5 min.", "HSE06 single point with band energies (16 atoms, 6 k-points, bands at 6 k-points, spin-polarised, cell with vacuum): 48 s on 32 vCPUs (AMD EPYC).", "HSE06 single point with band energies (16 atoms, 40 k-points, bands at 4 k-points, spin-polarised): 42 s on 16 vCPUs (AMD EPYC).", "r²SCAN+rVV10+SOC single point with band energies, 2 runs (16 atoms, 8 k-points, cell with vacuum): 33 s (with a search for the band edges over many further k-points) and 54 s (bands at 17 k-points) on 16 vCPUs (AMD EPYC).", "Together these used 3.4 vCPU-hours."]}}